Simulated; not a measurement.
{"formula": "Sr2(NO3)(OH)3", "space_group": "P-62m", "property": "lattice thermal conductivity", "of": {"temperature_K": 600}, "method": {"name": "the phonons' Boltzmann equation with three-phonon, four-phonon and isotope scattering, and wave-like tunnelling between branches, on forces from r²SCAN", "program": "The DFT code, phono3py 4.13 and FourPhonon 1.3, with our own scripts for the force constants", "known_error": "In our tests near 300 K, some in PBEsol, crystals that were too anharmonic for this method or had imaginary modes came out at 0.3 to 4 times the measured value."}, "notes": ["An element's sites are numbered in the order in which the structure lists them.", "Wavevectors q are in the reciprocal axes of the conventional cell.", "The remaining notes are on the crystal's structure and ground state.", "The gap in r²SCAN is typically 20 to 30% too narrow, by our tests."], "caution": "Some of these results are doubtful; see the notes after them.", "structure": {"cell": {"a": 6.596, "c": 3.555}, "sites": [["Sr", "2c", "1/3", "2/3", 0], ["N", "1a", 0, 0, 0], ["H", "3g", 0.3082, 0, 0.5], ["O", "3f", 0.8102, 0, 0], ["O", "3g", 0.4543, 0, 0.5]], "relaxed_in": "r²SCAN", "starting_structure": "a measured one from the Crystallography Open Database"}, "values": {"conductivity_W_per_m_K": null}, "ground_state": {"method": "r²SCAN", "program": "dft", "energy_above_hull_meV_per_atom": 0, "magnetic_order": "none"}, "notes_on_the_results": {"notes": ["The conductivity isn't settled, since the calculation gives its phonons a mean width of 56.6% of their frequencies, counting none as over 100%, which is too wide for the method, whose limit is 8%. That width may be the method's error, since the crystal has stiff bonds, with phonons up to 3798 cm⁻¹, and where such bonds swing, as in a molecular ion, this method can overstate four-phonon scattering. Without four-phonon scattering, whose calculated rates are unsure once they are so high, the mean width would be 6.2%. The fitted force constants give no imaginary phonon.", "The solution itself came to 1.45 W/(m K), as a mean over directions. That and the figures below may be far off, and count as no values. In our tests, crystals that were too anharmonic mostly came out at 0.4 to 0.9 times their measured conductivities, but CuI at 4 times. The force constants were fitted to the forces in 90 randomly displaced supercells, with Born charges found by perturbation theory with r²SCAN.", "By direction, the solution came to 2.02 W/(m K) in the plane of a and b, and 0.33 along c.", "The heat capacity is 3.02 MJ/(m³ K). In displacements as large as classical thermal motion's, the cubic forces are 25% of the harmonic ones. The strongest bonds set that figure, which says little of a loosely held atom. Over all the modes, most of which carry little heat, the phonons' widths are on average 56.6% of their frequencies, and would be 6.2% without four-phonon scattering. Four-phonon collisions make 56% of the scattering of those that carry the heat.", "Half of the heat is carried by phonons below 173 cm⁻¹, and nine tenths below 312, in a spectrum that reaches 3798 and whose widest gap runs from 1461 to 3794. Half is carried by free paths of over 0.21 nm, in modes that hold 6.0% of the heat capacity. Half is carried by phonons that are faster than 1.3 km/s, and half by those that live longer than 0.17 ps. These medians follow whichever modes still carry the heat, so more scattering can raise them. Those figures are of the mean over directions. In the worst one, half of the heat is carried by modes that hold 3.3% of the heat capacity, and the carriers' velocities have a median component that way of 1.4 km/s, and their lifetimes a median of 0.15 ps. In the best, those are 2.2%, 0.90 km/s and 0.19 ps.", "By frequency, in steps of 50 cm⁻¹ from zero, the shares of the heat are 14, 3, 17, 22, 5, 24 and 13%, with 1% above 350. By branch, counted from the lowest at each wavevector, the first 6 carry 3, 13, 0, 0, 2 and 2%, and the other 30 together 79%.", "These are the 8 modes with the largest shares of the heat on this mesh of 735 wavevectors, each with its number of equivalent wavevectors, its frequency, speed and lifetime, and their joint share: branch 2 at q = (1/7, 0, 0), ×6, 21 cm⁻¹, 2.4 km/s, 2.3 ps, 9.3%; branch 2 at q = (1/7, 1/7, 1/15), ×12, 40 cm⁻¹, 2.9 km/s, 0.17 ps, 1.3%; branch 11 at q = (1/7, 0, 1/3), ×12, 182 cm⁻¹, 2.4 km/s, 0.26 ps, 1.1%; branch 11 at q = (1/7, 0, 4/15), ×12, 166 cm⁻¹, 2.6 km/s, 0.20 ps, 1.1%; branch 1 at q = (1/7, 0, 0), ×6, 19 cm⁻¹, 2.1 km/s, 0.35 ps, 1.0%; branch 11 at q = (2/7, 0, 1/3), ×12, 177 cm⁻¹, 2.3 km/s, 0.23 ps, 1.0%; branch 11 at q = (2/7, 0, 4/15), ×12, 162 cm⁻¹, 2.4 km/s, 0.22 ps, 0.9%; branch 10 at q = (3/7, 1/7, 4/15), ×12, 156 cm⁻¹, 2.4 km/s, 0.21 ps, 0.9%. The modes nearest Γ also stand for the longer waves that the mesh misses, so their shares, and those of the lowest frequencies, depend on the mesh. The four-phonon rates are sampled at random, so the lifetime and share of a mode that is scattered mostly that way can be far off.", "It would be 73% higher without four-phonon scattering, the same with one isotope of each element, and the same by relaxation times. Tunnelling between modes gives 95% of it, or 1.4 W/(m K), which is left out of the shares of the heat above. In grains of 100 nm, whose walls scatter every phonon, it is 1.45 W/(m K), or 100% as much. Of the heat in those grains, tunnelling aside, half is carried below 173 cm⁻¹ and nine tenths below 312, and the lowest three branches carry 16%. With the bulk crystal's tunnelling, the conductivity within such a grain is 2.01 W/(m K) along a, 2.01 along b and 0.33 along c. Tunnelling isn't calculated again for the mean values without four-phonon scattering, with one isotope of each element and in grains, but is held at 1.4 W/(m K).", "By the fitted force constants, the lowest optical mode at Γ is 60 cm⁻¹, moving the atoms mostly along c, with 99% of its kinetic energy on O (99% on O1); and the lowest mode of the waves that double the cell, at M, is 42 cm⁻¹, moving the atoms mostly along c, with 67% of its kinetic energy on O (58% on O1) and 33% on Sr.", "At 600 K its phonons are strongly damped. Heat then also shifts their frequencies, which is left out, and can change the value by a third or more. The widths and the four-phonon share may be too high, and the conductivity too low, since the crystal has stiff bonds, with phonons up to 3798 cm⁻¹, and where such bonds swing, as in a molecular ion, this method can overstate four-phonon scattering. Hydrogen's zero-point motion is large, and its effect on the force constants is left out. In our test, r²SCAN gave LiH 1.5 times its measured conductivity, and NaH 3 times a pressed pellet's.", "A separate calculation of its harmonic spectrum, by frozen waves, found no imaginary mode at its own wavevectors."]}, "run_times": {"this_property": ["Drawing of randomly displaced supercells: 2 s on 4 vCPUs (AMD EPYC).", "r²SCAN single point, 72 runs: from 8 s (36 atoms, 8 k-points) to 19 s (60 atoms, 4 k-points) on 4 vCPUs (AMD EPYC), summing to 17 min.", "r²SCAN single point, 22 runs (60 atoms): from 8 s (8 k-points) to 13 s (2×2×2 k-mesh) on 16 vCPUs (AMD EPYC), summing to 3.7 min.", "r²SCAN DFPT permittivity and Born charges with their ground state (12 atoms, 112 k-points, further k-points of its own for the field's response): 10 s on 16 vCPUs (AMD EPYC).", "phono3py and FourPhonon, phonon Boltzmann transport with three-phonon scattering and randomly sampled four-phonon processes, after a fit of force constants to given forces (12 atoms, 735 three-phonon q-points): 1.9 min on 16 vCPUs (Intel Xeon).", "Together these used 2.7 vCPU-hours."]}}